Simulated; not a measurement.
{"formula": "CaSeO4", "space_group": "I4_1/a", "property": "point defect", "of": {"defect": "Cl on O's site"}, "method": {"name": "HSE06 supercell at one k-point, with the atoms held where r²SCAN left them after a search in PBEsol, and corrected for its size", "program": "VASP 6.6.1, with our DFT code for the band gap and the permittivities, and pydefect 0.10.1 for the correction"}, "notes": ["Charges from +1 to −1 were calculated, in a supercell of 60 atoms whose images lie 9.9 Å apart. There, at one mean-value k-point, away from Γ, VASP relaxed ten defect structures with PBEsol, and then, with r²SCAN, the best at each charge that the defect held. A relaxation stops, often at its first step in the second functional, once it is predicted to gain under 4 meV more in the first or 8 meV in the second, and that gain is counted. One that runs out of steps may have up to 50 meV left. The size correction (after Kumagai and Oba) uses a static permittivity of 8.7 to 10.1 by axis.", "Only the nearest neighbours are listed, so longer bonds may be left out.", "The remaining notes are on the crystal's structure and ground state.", "The gap in r²SCAN is typically 20 to 30% too narrow, by our tests."], "caution": "Some of these results are doubtful; see the notes after them.", "values": {"host_band_gap_eV": 5.78, "stable_charges": [1, 0, -1], "transition_levels": [{"charges": "+1/0", "above_valence_band_eV": 3.16, "below_conduction_band_eV": 2.62}, {"charges": "0/-1", "above_valence_band_eV": 3.35, "below_conduction_band_eV": 2.43}]}, "structure": {"origin_choice": 2, "cell": {"a": 5.055, "c": 11.631}, "sites": [["Ca", "4a", 0, 0.25, 0.125], ["Se", "4b", 0, 0.25, 0.625], ["O", "16f", 0.1319, 0.009, 0.7014]], "relaxed_in": "r²SCAN", "starting_structure": "a calculated one from the Materials Project"}, "ground_state": {"method": "r²SCAN", "program": "our DFT code", "energy_above_hull_meV_per_atom": 0, "magnetic_order": "none"}, "notes_on_the_results": {"notes": ["VASP then ran HSE06 on three of the defect's structures and on the perfect cell, with the atoms held. Those are the states that were stable in r²SCAN or might become so, and the hybrid hasn't tested any other charge. The valence-band top is the perfect cell's highest level, moved by r²SCAN's step from its k-point to the true top, and the gap of 5.8 eV is HSE06's by our DFT code.", "As the Fermi level rises through the gap, the defect's charge goes from +1 to 0, then −1. (+1/0) lies 3.16 eV above the valence-band top and 2.62 eV below the conduction-band bottom. (0/−1) lies 3.35 eV above the valence-band top and 2.43 eV below the conduction-band bottom.", "Counting from the valence-band top, the study from r²SCAN's energies, in the same gap, has (+1/0) at 3.03 eV; (0/−1) at 3.35 eV.", "At a charge of +1, it has 1 Se at 2.24 Å and 2 Ca at 2.69 to 2.74 Å, where O had 1 Se at 1.65 Å and 2 Ca at 2.44 to 2.50 Å. At a charge of 0, with one unpaired electron and 86% of the atoms' spin on one Cl, one Se and two O, it has 1 Se at 2.40 Å, 3 Ca at 2.52 to 3.14 Å and 5 O at 2.63 to 2.91 Å, where O had 1 Se at 1.65 Å, 2 Ca at 2.44 to 2.50 Å and 3 O at 2.65 to 3.03 Å, and lies 0.7 Å off the site. At a charge of −1, it has 2 Ca at 2.44 to 2.58 Å, 1 Se at 2.57 Å and 6 O at 2.61 to 2.97 Å, where O had 1 Se at 1.65 Å, 2 Ca at 2.44 to 2.50 Å and 3 O at 2.65 to 3.03 Å, and lies 0.9 Å off the site, and one O atom has moved 0.8 Å away from the defect's site.", "The charge 0 is stable by only 0.09 eV, which is within this method's error, so it may not be stable at all. HSE06 often makes so wide a gap too narrow, by a few tenths of an eV or, in the widest, by over 2 eV, so levels may lie further from one edge or both than is given, and one just inside the true gap may be missed.", "Another form of this crystal is 1 meV per atom lower, so this one may be unstable to a distortion that this supercell can't hold."], "on_the_method": {"known_error": "Twenty donors' levels were 0.13 eV from measured ones on average, but the eight deeper than 0.1 eV were 0.3 off and the worst 1.2."}}, "run_times": {"this_property": ["Our DFT code, r²SCAN single point (12 atoms, 75 k-points): 6 s on 4 vCPUs (AMD EPYC).", "Our DFT code, HSE06 single point with band energies (12 atoms, 32 k-points, bands at 1 k-point): 21 s on 16 vCPUs (AMD EPYC).", "Our DFT code, r²SCAN single point with band energies (12 atoms, 128 k-points, bands at 4 k-points): 9 s on 4 vCPUs (AMD EPYC).", "Our DFT code, r²SCAN DFPT Γ-point phonons, permittivity and Born charges with their ground state (12 atoms, 75 k-points, further k-points of its own for the field's response): 24 s on 16 vCPUs (Intel Xeon).", "pydefect, finite-size charge corrections, 11 runs: 2 to 3 s each on 4 vCPUs (Intel Xeon), summing to 24 s.", "Its runs, timed or not, include those on the perfect crystal, and the semilocal search for the defect's structures."]}}